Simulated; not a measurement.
{"formula": "K2ZrCl4F2", "space_group": "C2/m", "property": "refractive index and optical absorption", "method": {"name": "r²SCAN+rVV10 by independent particles, moved to HSE06's gap, without excitons, local fields, phonons or spin–orbit coupling", "program": "dft", "known_error": "In our tests on 54 crystals with direct gaps over 1.2 eV, it missed the refractive index measured below the gap by 3% on average, while Abbe numbers were about a quarter too high, and absorption near the edge was often only half the measured."}, "notes": ["The onsets rest on HSE06's gap, which is too narrow in such halides, and leave out excitons, which lower a real edge and so take back part of that error. In our tests on five, that gap lay from 1.5 eV under the measured edge of absorption to 0.3 above it.", "The remaining notes are on the crystal's structure and ground state.", "The gap of a halide in r²SCAN+rVV10 is typically 25 to 35% too narrow, by our tests."], "structure": {"cell": {"a": 11.264, "b": 7.043, "c": 6.953, "beta": 128.63}, "sites": [["K", "4i", 0.2527, 0, 0.7991], ["Zr", "2a", 0, 0, 0], ["Cl", "8j", 0.0389, 0.2498, 0.2872], ["F", "4i", 0.2172, 0, 0.1466]], "relaxed_in": "r²SCAN+rVV10", "starting_structure": "a calculated one, made by putting other elements into a structure from the Materials Project or the Crystallography Open Database and relaxing it with the learned potential PET-OMat"}, "values": {"refractive_index_at_long_wavelengths": 1.68, "electronic_permittivity": 2.82, "refractive_index_at_589_nm": 1.71, "refractive_index_at_589_nm_by_polarisation": {"nearly perpendicular to the bc plane": 1.63, "at 8° from c": 1.74, "along b": 1.74}, "birefringence_at_long_wavelengths": 0.097, "birefringence_at_589_nm": 0.112, "abbe_number": 36, "onset_of_direct_absorption_at_1_per_μm_eV": 5.26, "onset_above_band_gap_eV": 0.3, "onset_of_direct_absorption_at_10_per_μm_eV": 5.34, "direct_absorption_at_589_nm_per_μm": 0, "efficiency_of_an_ideal_solar_cell_0.5_μm_thick_by_direct_absorption_percent": 0.0}, "ground_state": {"method": "r²SCAN+rVV10", "program": "dft", "energy_above_hull_meV_per_atom": 43, "magnetic_order": "none"}, "notes_on_the_results": {"notes": ["Every transition is moved up by 0.90 eV, which makes the least direct gap 4.96 eV, as in HSE06. That is also its band gap.", "The transition across r²SCAN+rVV10's least direct gap, at Γ, is forbidden or nearly so: its Kane energy 2|p|²/m is under 0.01 eV. The first transition at that point whose mean Kane energy is 1 eV or more lies 0.36 eV higher.", "Direct absorption that is under 1 per μm, but can still matter in a thick piece, begins at the least direct gap of 4.96 eV.", "Some polarisation reaches 1 per μm at 5.20 eV, and at 6.27 eV all of them do, a spread of 1.07 eV. The first polarisation lies along b and the last at 26° from a, 90° apart.", "Up to 12 eV, the mean ε₂, smoothed by 0.1 eV, has peaks of 2.2 at 5.5 eV, 2.3 at 6.6 eV, 4.0 at 8.8 eV and 3.8 at 10.5 eV."]}, "run_times": {"this_property": ["HSE06 single point with band energies (9 atoms, 3×3×3 k-mesh, bands at 5 k-points): 13 s on 16 vCPUs (Intel Xeon).", "r²SCAN+rVV10 single point with independent-particle optics (9 atoms, 72 k-points, 36-point k-mesh for the optics, 82 bands, k·p interpolation between the k-points): 50 s on 4 vCPUs (Intel Xeon).", "r²SCAN+rVV10 single point with independent-particle optics (9 atoms, 72 k-points, 1 k-point for the optics, 26 empty bands): 36 s on 4 vCPUs (Intel Xeon).", "Together these used 9.2 vCPU-minutes."]}}